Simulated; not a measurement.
{"formula": "Cs2AgBiCl6", "space_group": "Fm-3m", "property": "relaxed structure and ground state", "method": {"name": "PBE", "program": "dft", "in_general": "The crystal is relaxed with density functional theory in a plane-wave PAW code, using PBE, a GGA functional, with spin. DFT starts from a learned potential's guess (PET-MAD or PET-OMat) where that lies near the starting structure, and from the starting structure too where the guess goes far. A few collinear magnetic orders are tried wherever a moment survives, and the relaxation keeps the starting symmetry unless such an order lowers it. All this is at 0 K, for perfectly ordered crystals, without zero-point energy, spin–orbit coupling, a Hubbard U or long-range dispersion forces.", "caveats": ["Spin–orbit coupling, which is left out, may narrow this gap. In our tests on 266 insulators with bismuth, pooled over methods from PBE and r²SCAN to hybrids and G₀W₀, it took 0.45 eV off the gap in the median, and up to 1.7."]}, "structure": {"cell": {"a": 10.953}, "sites": [["Cs", "8c", 0.25, 0.25, 0.25], ["Ag", "4a", 0, 0, 0], ["Bi", "4b", 0.5, 0.5, 0.5], ["Cl", "24e", 0.2505, 0, 0]], "relaxed_in": "PBE", "starting_structure": "a measured one from the Crystallography Open Database", "before_relaxation": {"space_group": "Fm-3m", "cell": {"a": 10.793}, "sites": [["Cs", "8c", 0.25, 0.25, 0.25], ["Ag", "4a", 0, 0, 0], ["Bi", "4b", 0.5, 0.5, 0.5], ["Cl", "24e", 0.2522, 0, 0]]}}, "values": {"volume_Å3_per_atom": 32.85, "density_g_per_cm3": 4.02, "formation_energy_eV_per_atom": -1.39, "band_gap_eV": 1.84, "least_direct_gap_eV": 2.76, "magnetic_order": "none"}, "measured": ["Measured at an unlisted temperature: a = 10.793 Å (Gao et al., RSC Advances, 2024; COD 7249637). The relaxed volume is 4.5% larger. In the measured cell, the relaxed fractional coordinates put every atom within 0.02 Å of its measured place."], "notes_on_the_results": {"notes": ["Relaxed Cs₂AgBiCl₆: space group Fm-3m, 10 atoms in the primitive cell, 32.85 Å³ per atom, 4.02 g/cm³", "Neighbours: Cs has 12 Cl at 3.87 Å [CsCl₁₂ cuboctahedron]. Ag has 6 Cl at 2.74 Å [AgCl₆ octahedron]. Bi has 6 Cl at 2.73 Å [BiCl₆ octahedron]. Cl has 1 Bi at 2.73 Å, 1 Ag at 2.74 Å (Bi–Cl–Ag 180°) and 4 Cs at 3.87 Å.", "Formation energy: −1.390 eV per atom, from bcc Cs (space group Im-3m), fcc Ag (space group Fm-3m), rhombohedral Bi (space group R-3m) and Cl₂ molecules.", "Magnetism: no moments survive from a start with parallel spins.", "Band gap (PBE): 1.84 eV, indirect, from X to L. The least direct gap is 2.76 eV, at a point near k = (0.75, 0.5, 0.25). Spin–orbit coupling, which is left out, may narrow this gap. In our tests on 266 insulators with bismuth, pooled over methods from PBE and r²SCAN to hybrids and G₀W₀, it took 0.45 eV off the gap in the median, and up to 1.7. Here k is in the reciprocal axes of the conventional cell."]}, "run_times": {"this_calculation": ["PBE single point, 2 runs (10 atoms): 6 s (3×3×3 k-mesh, spin-polarised) and 8 s (5×5×5 k-mesh) on 4 vCPUs (Intel Xeon).", "PBE relaxation (10 atoms, 3×3×3 k-mesh, 5 steps): 8 s on 4 vCPUs (Intel Xeon).", "PBE single point with band energies, 3 runs (10 atoms, 3×3×3 k-mesh): from 6 s (bands at 14 k-points) to 8 s (bands at 22 k-points) on 4 vCPUs (Intel Xeon), summing to 20 s.", "Together these used 2.8 vCPU-minutes."]}}